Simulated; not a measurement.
{"formula": "C9H15N9OZn", "space_group": "Cc", "property": "spin–orbit splittings at the band edges", "method": {"name": "r²SCAN with spin–orbit coupling", "program": "dft", "known_error": "In our tests on 11 semiconductors with no atom heavier than tellurium, r²SCAN's split-off energies were typically 5% under the measured ones (in Carrier and Wei, arXiv:cond-mat/0403409), while its gaps are usually too narrow, and its spin splittings have had only one test against measurement (Sakano et al., arXiv:1205.3005)."}, "notes": ["The bands, and so the gap, were made self-consistent with spin–orbit coupling, with no atom moved.", "Coordinates of k are in the reciprocal axes of the conventional cell.", "The remaining notes are on the crystal's structure and ground state.", "The gap in r²SCAN+rVV10 is typically 20 to 30% too narrow, by our tests."], "caution": "The crystal's structure or ground state is in some doubt; see the notes after the results.", "structure": {"cell": {"a": 12.701, "b": 13.66, "c": 8.909, "beta": 122.56}, "sites": [["Zn", "4a", 0.0025, 0.1564, -0.0064], ["C", "4a", 0.024, 0.4149, 0.5706], ["C", "4a", 0.1018, 0.2632, 0.7475], ["C", "4a", 0.2085, 0.3196, 0.6156], ["C", "4a", 0.2099, 0.1932, 0.8104], ["C", "4a", 0.2657, 0.2183, 0.2766], ["C", "4a", 0.2884, 0.2362, 0.7422], ["C", "4a", 0.3217, 0.1194, 0.3234], ["C", "4a", 0.3634, 0.4337, 0.0486], ["C", "4a", 0.4618, 0.4892, 0.204], ["O", "4a", 0.0168, 0.2566, 0.7761], ["N", "4a", 0.005, 0.0775, 0.1989], ["N", "4a", 0.0197, 0.0397, 0.8737], ["N", "4a", 0.0897, 0.1027, 0.3693], ["N", "4a", 0.0986, 0.033, 0.4734], ["N", "4a", 0.111, 0.3348, 0.6519], ["N", "4a", 0.1338, 0.3376, 0.1589], ["N", "4a", 0.1462, 0.2396, 0.1576], ["N", "4a", 0.2411, 0.3749, 0.2735], ["N", "4a", 0.3259, 0.302, 0.3492], ["H", "4a", 0.0729, 0.4848, 0.6171], ["H", "4a", 0.1654, 0.299, 0.4759], ["H", "4a", 0.1727, 0.1208, 0.7549], ["H", "4a", 0.261, 0.3872, 0.6386], ["H", "4a", 0.2609, 0.1872, 0.9554], ["H", "4a", 0.2648, 0.0676, 0.2164], ["H", "4a", 0.271, 0.4568, 0.0159], ["H", "4a", 0.3082, 0.1817, 0.6714], ["H", "4a", 0.3681, 0.448, 0.9322], ["H", "4a", 0.3261, 0.0934, 0.4427], ["H", "4a", 0.3774, 0.2645, 0.8517], ["H", "4a", 0.4164, 0.1221, 0.3516], ["H", "4a", 0.374, 0.3559, 0.0792], ["H", "4a", 0.4547, 0.091, 0.1064], ["H", "4a", 0.477, 0.0881, 0.9255]], "relaxed_in": "r²SCAN+rVV10", "starting_structure": "a measured one from the Crystallography Open Database"}, "values": {"r²SCAN_gap_without_the_coupling_eV": 4.8, "r²SCAN_gap_with_the_coupling_eV": 4.8, "valence_top_at": "Γ", "conduction_bottom_at": "near k = (0, 0.17, 0)", "valence_spin_splitting_meV": 0, "valence_spin_splitting_coefficient_α_eV_Å": "under 0.05", "conduction_spin_splitting_meV": 1}, "ground_state": {"method": "r²SCAN+rVV10", "program": "dft", "energy_above_hull_meV_per_atom": 192, "magnetic_order": "none"}, "notes_on_the_results": {"notes": ["Without the coupling, neither edge is a threefold level that lies clear of the other bands, so no split-off energy is given.", "Spins at the valence edge: the band's two branches lie within 1 meV of each other. Near Γ they have no splitting that is linear in k, or one with a coefficient under 0.05 eV Å.", "Spins at the conduction edge: the band's two branches lie 1.1 meV apart. The edge lies 0.077 Å⁻¹ from Γ, where time reversal makes them meet, and 4.0 meV lower than the band there. That is more than the splitting, so the edge has been moved by something else, and no linear coefficient describes it.", "The remaining notes are on the crystal's structure and ground state.", "Its volume ends 5% smaller than in the measured structure from which it began."]}, "run_times": {"this_property": ["r²SCAN single point, 2 runs (70 atoms): 15 s (16 k-points) and 28 s (60 k-points) on 16 vCPUs (AMD EPYC).", "r²SCAN single point with band energies, 2 runs (70 atoms, 16 k-points): 30 s (bands at 20 k-points) and 51 s (bands at 45 k-points) on 16 vCPUs (AMD EPYC).", "r²SCAN+SOC single point with band energies (70 atoms, 16 k-points, with a search for the band edges over many further k-points): 3.5 min on 16 vCPUs (AMD EPYC).", "Together these used 90 vCPU-minutes."]}}